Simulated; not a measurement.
{"formula": "CrMn3Pd12", "space_group": "P4/mmm", "property": "altermagnetism and spin splitting", "method": {"name": "r²SCAN", "program": "dft", "known_error": "Its classing of a given order agreed with a second analysis for all 137 antiferromagnets in our tests, so it is as sure as the calculated order and structure."}, "notes": ["These values belong to the calculated collinear order, which may well not be the real one, and another order would have others.", "The remaining notes are on the crystal's structure and ground state.", "r²SCAN puts the magnetic metals Cr, Fe and Co too low in energy beside many of their compounds, so one that has been made can seem unstable, most of all where that element is among its competing phases.", "r²SCAN can give a metal moments that are too large, or that the real one lacks, and can choose the wrong order."], "caution": "The crystal's structure or ground state is in some doubt; see the notes after the results.", "values": {"is_altermagnet": false, "largest_spin_moment_within_a_sphere_μB": 4.22}, "structure": {"cell": {"a": 3.9, "c": 15.621}, "sites": [["Cr", "1a", 0, 0, 0], ["Mn", "1b", 0, 0, 0.5], ["Mn", "2g", 0, 0, 0.2506], ["Pd", "1c", 0.5, 0.5, 0], ["Pd", "1d", 0.5, 0.5, 0.5], ["Pd", "2h", 0.5, 0.5, 0.2493], ["Pd", "4i", 0, 0.5, 0.1243], ["Pd", "4i", 0, 0.5, 0.3746]], "relaxed_in": "r²SCAN", "starting_structure": "a calculated one from the Alexandria database"}, "ground_state": {"method": "r²SCAN", "program": "dft", "energy_above_hull_meV_per_atom": 8, "magnetic_order": "antiferromagnetic", "kind_of_order_is_decided_in_this_method": false}, "notes_on_the_results": {"notes": ["In the calculated order, spins are opposed in all of the Cr–Cr pairs at 3.90 Å and in all of the Mn1–Mn1 pairs at 3.90 Å. An element's sites are numbered as they come in the structure. The real crystal's pattern can be another.", "It isn't an altermagnet, since a translation takes one spin's atoms to the other's, which makes the two spins' bands the same at every k-point. None of the orders that were searched is one.", "The remaining notes are on the crystal's structure and ground state.", "The magnetic order is undecided, since the lowest states are too close to rank with confidence."]}}